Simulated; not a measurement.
{"material": "amorphous SiO₂/largely crystalline HfO₂ with an oxide layer of P, at 10.9×10¹⁴ cations/cm²", "family": "thinner and thicker dipole layers between amorphous silica and largely crystalline hafnia", "design": {"dopant": "P", "codopant": null, "share": 50, "cations": 12}, "added_cations_1e14_per_cm2": {"P": 10.88}, "method": "Learned potentials made this structure. NEP89 quenched the two films, and PET-MAD relaxed them, and then, with every mass set to 25 u, melted the middle of the stack at 5000 K, held it at 3200 K for 4.5 ps, cooled it to 1400 K in 9 ps and then to 100 K, and relaxed it. r²SCAN at 500 eV (PAW, Γ point, dipole correction) then relaxed it for up to 12 steps, towards 0.12 eV/Å. Atoms tagged 0 stayed where the potentials put them, and those tagged 2 moved as one body. The undoped stacks' and crystalline oxides' values were calculated beforehand in the DFT code, with the same PAW files. A threshold shift is the vacuum step of a blank, which is the same stack with a layer of HfO₂, less this stack's. In trials with P alone, at eight cations a cell, no chain of bonds joined the silica to the hafnia in 3 of 16 cells. The shift of such a cell is that of two separate faces with the oxide between them, and not of a bonded gate stack. The blank's layer has as many cations as this one. What HSE06 adds to the blank is taken from a blank with eight. No cell was tested for whether bonds still join the silica to the hafnia.", "check_against_measurements": "At this dose the method failed its check. With La, Al and Y, mean shifts from the blank were 0.37 V off, where predicting no shift gives 0.29, though the three came out in the measured order. From the stack with no layer, which wasn't the check's zero, they were 0.20 V off. The measured values were interpolated or scaled from other doses, and the other elements and quantities are unchecked at this one. No measured shift was compared for P.", "limits": "There is no silicon channel, gate metal or fixed charge, and the layer was put at the interface by hand. The potentials have no explicit long-range electrostatics. PET-MAD's energies favour large dipoles more than r²SCAN's do, so it probably exaggerates differences between layers. The slab's free faces can set its gap. The melt's height is fixed by an assumed volume for each oxide, which the added thickness mostly repeats.", "note": "This is one small glass. Its step scatters from glass to glass by 0.6 to 1.2 V, depending on the layer, so only the mean of many is a prediction. A state's shares are as the DFT code divides it among the atoms, and another division would give other shares.", "zero_of_the_shifts": "The blank only adds HfO₂ to HfO₂, which should shift nothing, yet its vacuum step lies 0.41 ± 0.05 V from that of the stack with no layer, for an unknown cause. So the zero of these shifts is unsure by about that much, and those from the blank were mostly more negative than the measured ones.", "threshold_shift_of_all_cells_V": {"mean": -1.039, "standard_error": 0.156, "cells": 119, "mean_from_the_stack_with_no_layer": -0.634}, "r2SCAN": {"vacuum_step_hafnia_less_silica_eV": -0.214, "slab_gap_eV": 4.45, "highest_filled_state_shares": {"O": 0.94, "Si": 0.0, "Hf": 0.01, "P": 0.05}, "lowest_empty_state_shares": {"O": 0.4, "Si": 0.01, "Hf": 0.59, "P": 0.0}, "threshold_shift_V": -1.311, "largest_force_left_eV_per_angstrom": 0.392, "dopants": {"P": {"effective_coordination_number": 3.83, "oxygen_bond_angstrom": 1.533, "share_of_its_oxygens_on_Si": 0.27, "share_of_its_oxygens_on_Hf": 0.44}}, "Si_O_Si_bridges": 43, "oxygens_on_one_Si": 11, "O_O_bonds": 0}, "structure_from_the_learned_potentials": {"cell_angstrom": [10.5, 10.5, 32.0], "elements": "O O Si Si O O O O O Si O O O Si Si Si O O Si O Si O O Si O Si O Si O O O O O O O Si Si O Si O Si Si Si O O O Si Si O Si O O O O Si O O Si O O O O O O Si O O O O O Si O Hf O O O O Hf Hf Hf O O O O O Hf O Hf O Hf O O O O Hf Hf O O Hf O O O Hf Hf Hf O O O O Hf O O Hf O O Hf Hf O O O O O O O O Hf O Hf O O O O Hf O O O Hf Hf O Hf O O Hf O O P P O P P O O P O P O O P O O O O O O P P O O O O O O O P O O P P O O O O O O O O", "tags": "010111000101001111101011001110110110000000100001010000011011101101010011221212221111212121112222121211121222112221121122122111121112122122211212111111111111111111111111111111111111111111", "positions_angstrom": [[4.548, 9.423, 6.213], [9.887, 3.464, 9.279], [1.286, 8.733, 8.822], [0.784, 2.693, 9.592], [0.474, 3.014, 13.749], [3.343, 0.414, 10.176], [8.358, 1.677, 8.384], [8.595, 7.397, 7.677], [8.01, 4.345, 7.489], [4.585, 6.617, 10.201], [7.079, 8.586, 5.724], [0.927, 1.664, 10.829], [4.397, 6.359, 8.6], [4.321, 5.8, 7.104], [3.6, 7.909, 12.733], [3.046, 0.171, 13.905], [8.571, 8.326, 9.982], [8.236, 6.832, 12.054], [8.788, 5.428, 11.433], [0.946, 1.65, 8.366], [9.354, 7.199, 9.087], [2.76, 8.645, 8.135], [5.878, 1.284, 9.607], [3.075, 4.018, 10.958], [8.089, 6.135, 5.498], [7.242, 4.876, 6.144], [9.352, 9.47, 15.979], [4.285, 1.628, 9.693], [2.704, 6.106, 15.712], [6.336, 0.711, 5.242], [3.648, 7.652, 11.108], [2.268, 4.269, 12.358], [6.229, 2.314, 7.281], [6.9, 9.132, 11.816], [4.159, 1.44, 13.946], [0.662, 1.818, 6.755], [0.393, 9.435, 6.148], [3.767, 2.085, 8.216], [6.037, 2.273, 5.683], [2.039, 2.406, 6.179], [8.977, 3.139, 7.953], [6.831, 1.205, 8.282], [1.918, 0.35, 10.98], [0.237, 0.528, 5.849], [6.647, 10.227, 7.661], [4.456, 2.57, 5.543], [3.451, 2.866, 6.798], [7.05, 9.541, 13.357], [1.895, 8.942, 5.706], [0.824, 4.448, 13.046], [9.952, 2.892, 6.67], [6.951, 3.549, 5.172], [3.434, 4.455, 7.08], [9.718, 8.455, 5.554], [8.378, 7.651, 6.09], [4.031, 2.725, 10.862], [1.921, 3.854, 9.805], [3.227, 8.516, 6.561], [3.92, 9.426, 13.09], [8.319, 3.718, 14.301], [2.129, 0.446, 12.572], [3.613, 6.975, 6.234], [4.149, 5.2, 10.826], [6.142, 7.058, 10.402], [6.135, 9.835, 6.163], [8.955, 5.795, 9.852], [0.512, 7.299, 8.999], [6.009, 3.043, 13.338], [0.296, 9.447, 7.761], [5.799, 5.492, 6.538], [7.433, 7.838, 11.03], [1.276, 9.52, 10.257], [1.541, 0.153, 25.298], [5.376, 8.907, 24.819], [1.459, 7.326, 23.118], [0.172, 0.157, 26.771], [0.132, 7.738, 20.866], [9.378, 1.902, 26.399], [1.54, 7.153, 25.297], [9.378, 8.901, 26.401], [6.585, 3.772, 19.237], [3.64, 8.207, 17.348], [4.346, 7.38, 21.915], [4.128, 0.207, 17.271], [5.421, 7.156, 26.777], [10.108, 6.304, 19.465], [8.233, 0.152, 26.827], [5.337, 5.645, 22.745], [2.653, 1.903, 25.015], [10.107, 5.155, 22.621], [1.126, 3.759, 23.206], [2.149, 2.232, 21.59], [0.173, 7.156, 26.772], [8.232, 3.653, 26.826], [4.125, 8.901, 26.402], [6.789, 7.153, 25.303], [9.023, 2.286, 19.431], [0.125, 5.409, 24.814], [2.363, 7.202, 21.261], [7.901, 1.903, 25.015], [6.51, 7.189, 23.248], [1.202, 7.004, 18.244], [7.833, 3.426, 20.838], [1.54, 3.653, 25.298], [5.473, 8.911, 22.658], [8.232, 7.152, 26.828], [5.421, 0.155, 26.776], [7.902, 5.404, 25.014], [9.979, 0.051, 18.474], [2.633, 0.23, 21.288], [7.903, 8.902, 25.015], [5.421, 3.655, 26.778], [4.125, 5.402, 26.404], [8.9, 5.196, 20.758], [3.061, 5.939, 19.828], [4.126, 1.902, 26.404], [0.025, 8.668, 17.437], [9.253, 6.933, 23.074], [0.126, 8.907, 24.815], [5.375, 5.408, 24.82], [3.557, 0.896, 19.589], [0.172, 3.654, 26.77], [2.98, 3.654, 26.826], [7.466, 1.439, 21.333], [4.085, 10.264, 22.424], [0.366, 1.937, 22.651], [3.492, 4.989, 22.488], [6.79, 0.152, 25.304], [2.386, 8.962, 20.506], [9.291, 3.241, 22.375], [1.25, 0.095, 23.028], [2.981, 0.152, 26.826], [2.627, 4.097, 21.072], [0.125, 1.908, 24.813], [2.654, 8.903, 25.011], [0.967, 5.326, 21.07], [9.377, 5.403, 26.4], [6.789, 3.653, 25.303], [5.374, 1.908, 24.82], [3.069, 6.22, 17.795], [0.825, 2.238, 18.531], [2.98, 7.153, 26.825], [10.258, 8.505, 22.694], [2.653, 5.403, 25.013], [6.625, 5.538, 13.846], [7.213, 4.106, 13.441], [7.609, 0.091, 21.977], [6.959, 9.386, 21.272], [3.144, 9.562, 16.86], [9.785, 10.074, 14.656], [6.126, 1.822, 15.603], [1.753, 9.831, 17.383], [0.763, 3.584, 17.704], [6.003, 0.374, 19.003], [4.717, 0.906, 18.597], [9.182, 7.615, 18.397], [2.241, 7.395, 13.539], [1.634, 6.73, 14.844], [1.916, 1.349, 14.979], [4.303, 3.583, 20.115], [0.515, 9.648, 14.004], [0.719, 7.608, 15.642], [6.559, 4.221, 22.239], [4.764, 6.915, 13.317], [0.628, 2.104, 14.975], [5.669, 1.68, 14.236], [10.189, 4.524, 18.17], [3.168, 9.7, 15.315], [2.128, 4.21, 17.75], [5.472, 6.648, 15.806], [9.871, 1.188, 15.002], [10.197, 4.867, 11.982], [0.274, 0.981, 20.649], [5.864, 6.824, 14.422], [7.613, 4.338, 11.911], [6.718, 0.097, 23.256], [10.157, 1.307, 19.281], [5.121, 3.734, 18.827], [6.291, 0.47, 13.442], [0.451, 3.073, 16.207], [4.718, 4.917, 17.977], [0.791, 5.555, 14.231], [4.796, 2.414, 18.018], [8.566, 9.981, 13.699], [9.069, 10.289, 22.4], [6.701, 8.17, 14.219]]}, "structure_after_r2SCAN": {"cell_angstrom": [10.5, 10.5, 32.0], "elements": "O O Si Si O O O O O Si O O O Si Si Si O O Si O Si O O Si O Si O Si O O O O O O O Si Si O Si O Si Si Si O O O Si Si O Si O O O O Si O O Si O O O O O O Si O O O O O Si O Hf O O O O Hf Hf Hf O O O O O Hf O Hf O Hf O O O O Hf Hf O O Hf O O O Hf Hf Hf O O O O Hf O O Hf O O Hf Hf O O O O O O O O Hf O Hf O O O O Hf O O O Hf Hf O Hf O O Hf O O P P O P P O O P O P O O P O O O O O O P P O O O O O O O P O O P P O O O O O O O O", "tags": "010111000101001111101011001110110110000000100001010000011011101101010011221212221111212121112222121211121222112221121122122111121112122122211212111111111111111111111111111111111111111111", "positions_angstrom": [[4.548, 9.423, 6.213], [9.897, 3.434, 9.282], [1.286, 8.733, 8.822], [0.805, 2.679, 9.597], [0.682, 2.812, 13.579], [3.355, 0.323, 10.055], [8.358, 1.677, 8.384], [8.595, 7.397, 7.677], [8.01, 4.345, 7.489], [4.685, 6.494, 10.178], [7.079, 8.586, 5.724], [0.981, 1.634, 10.814], [4.397, 6.359, 8.6], [4.321, 5.8, 7.104], [3.728, 7.745, 12.666], [3.213, 0.022, 13.818], [8.592, 8.264, 10.024], [8.334, 6.652, 12.028], [8.896, 5.287, 11.333], [0.946, 1.65, 8.366], [9.369, 7.18, 9.078], [2.76, 8.645, 8.135], [5.891, 1.262, 9.604], [3.14, 3.946, 10.913], [8.089, 6.135, 5.498], [7.242, 4.876, 6.144], [9.725, 9.252, 15.84], [4.292, 1.565, 9.665], [2.924, 5.815, 15.47], [6.336, 0.711, 5.242], [3.738, 7.498, 11.052], [2.379, 4.251, 12.31], [6.229, 2.314, 7.281], [6.912, 8.911, 11.937], [4.425, 1.21, 13.811], [0.662, 1.818, 6.755], [0.393, 9.435, 6.148], [3.767, 2.085, 8.216], [6.037, 2.273, 5.683], [2.039, 2.406, 6.179], [8.977, 3.139, 7.953], [6.831, 1.205, 8.282], [1.976, 0.314, 10.942], [0.237, 0.528, 5.849], [6.647, 10.227, 7.661], [4.456, 2.57, 5.543], [3.451, 2.866, 6.798], [7.268, 9.213, 13.477], [1.895, 8.942, 5.706], [0.911, 4.305, 12.962], [9.952, 2.892, 6.67], [6.951, 3.549, 5.172], [3.434, 4.455, 7.08], [9.718, 8.455, 5.554], [8.378, 7.651, 6.09], [4.006, 2.597, 10.874], [1.959, 3.828, 9.777], [3.227, 8.516, 6.561], [3.987, 9.276, 12.947], [8.554, 3.604, 14.088], [2.308, 0.437, 12.496], [3.613, 6.975, 6.234], [4.296, 5.04, 10.736], [6.244, 6.906, 10.376], [6.135, 9.835, 6.163], [9.019, 5.74, 9.776], [0.512, 7.299, 8.999], [6.352, 2.635, 13.085], [0.296, 9.447, 7.761], [5.799, 5.492, 6.538], [7.492, 7.689, 11.068], [1.268, 9.496, 10.261], [2.094, -0.213, 24.994], [5.929, 8.542, 24.514], [2.0, 6.983, 22.833], [0.725, -0.209, 26.466], [0.686, 7.468, 20.583], [9.931, 1.537, 26.094], [2.093, 6.787, 24.992], [9.931, 8.536, 26.096], [6.99, 3.528, 19.088], [4.016, 7.917, 17.103], [4.925, 7.034, 21.573], [4.578, -0.106, 17.111], [5.974, 6.79, 26.472], [10.558, 6.028, 19.265], [8.786, -0.213, 26.522], [5.854, 5.282, 22.456], [3.206, 1.537, 24.71], [10.594, 4.818, 22.385], [1.691, 3.392, 22.852], [2.634, 1.814, 21.249], [0.726, 6.79, 26.467], [8.785, 3.288, 26.521], [4.678, 8.536, 26.097], [7.342, 6.788, 24.998], [9.403, 2.085, 19.068], [0.678, 5.043, 24.509], [2.918, 6.87, 21.007], [8.454, 1.538, 24.71], [7.056, 6.804, 22.94], [1.626, 6.718, 18.012], [8.322, 3.119, 20.604], [2.093, 3.288, 24.993], [6.062, 8.521, 22.351], [8.785, 6.786, 26.523], [5.974, -0.211, 26.471], [8.454, 5.038, 24.709], [10.336, -0.177, 18.219], [3.3, -0.139, 21.121], [8.456, 8.537, 24.71], [5.974, 3.289, 26.473], [4.678, 5.037, 26.099], [9.351, 4.895, 20.548], [3.461, 5.584, 19.538], [4.678, 1.536, 26.099], [0.408, 8.433, 17.32], [9.793, 6.622, 22.787], [0.679, 8.542, 24.51], [5.928, 5.042, 24.515], [4.476, 0.404, 19.552], [0.725, 3.289, 26.465], [3.533, 3.288, 26.521], [8.008, 1.094, 21.027], [4.632, 9.856, 22.355], [0.858, 1.552, 22.337], [3.968, 4.749, 22.218], [7.343, -0.214, 24.999], [2.95, 8.652, 20.288], [9.797, 2.904, 22.122], [1.773, -0.28, 22.714], [3.534, -0.213, 26.521], [3.024, 3.754, 20.92], [0.678, 1.542, 24.508], [3.207, 8.538, 24.706], [1.41, 5.014, 20.824], [9.93, 5.037, 26.095], [7.342, 3.288, 24.998], [5.927, 1.543, 24.515], [3.487, 5.896, 17.527], [1.242, 1.974, 18.29], [3.532, 6.787, 26.52], [10.808, 8.194, 22.416], [3.206, 5.038, 24.708], [6.618, 5.19, 13.662], [7.39, 3.85, 13.249], [8.154, -0.248, 21.68], [7.53, 9.049, 20.952], [3.521, 9.306, 16.738], [10.091, 9.778, 14.477], [6.221, 2.007, 15.521], [2.177, 9.576, 17.371], [1.138, 3.313, 17.466], [6.771, 0.046, 18.419], [5.403, 0.537, 18.348], [9.587, 7.355, 18.245], [2.382, 7.141, 13.386], [1.822, 6.493, 14.708], [2.137, 1.153, 14.857], [4.699, 3.262, 19.934], [0.829, 9.394, 13.806], [1.007, 7.43, 15.53], [7.057, 3.812, 22.05], [4.943, 6.809, 13.25], [0.825, 1.874, 14.784], [5.886, 1.498, 14.215], [10.616, 4.272, 17.987], [3.416, 9.528, 15.206], [2.51, 3.898, 17.356], [5.592, 6.234, 15.712], [10.098, 0.924, 14.693], [10.31, 4.718, 11.867], [0.574, 0.769, 20.388], [6.004, 6.506, 14.349], [7.749, 4.148, 11.722], [7.263, -0.252, 22.948], [10.522, 1.083, 19.01], [5.534, 3.415, 18.662], [6.582, 0.115, 13.884], [0.606, 2.792, 16.026], [5.104, 4.55, 17.765], [0.848, 5.388, 14.158], [5.276, 2.071, 17.888], [8.855, 9.543, 13.552], [9.606, 9.972, 22.142], [6.95, 7.794, 14.278]]}, "run_times": ["melt and quench of 2 cells with the learned potential PET-MAD, 64 runs (186 atoms): 3,452 to 8,199 s each on 4 vCPUs (AMD EPYC, Intel Xeon).", "r²SCAN relaxation, 126 runs (186 atoms): 158 to 898 s each on 16 vCPUs (AMD EPYC, Intel Xeon).", "HSE06 single point, 4 runs (186 atoms): 742 to 1,096 s each on 16 vCPUs (AMD EPYC)."]}